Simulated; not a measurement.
{"formula": "Ba4HfN4", "space_group": "P-1", "property": "electric field gradients and quadrupole couplings", "method": {"name": "r²SCAN", "program": "dft", "known_error": "In our tests on 74 crystals, 83 quadrupole couplings of various elements lay typically 10% from the measured ones, and within 25% four times in five, though small ones can be far off."}, "notes": ["The gradients are for atoms at rest. Vzz is the tensor's principal value of largest size. A coupling is the size of eQVzz/h, for the isotope's tabulated quadrupole moment Q (Stone, IAEA, INDC(NDS)-0833, 2021). A site's number counts its element's sites in the structure's order.", "Spin–orbit coupling is left out, which can move the gradients at and beside Hf. In our tests it moved some heavy elements' by next to nothing, and Bi's in Bi₂Se₃ by over half.", "The remaining notes are on the crystal's structure and ground state.", "The gap in r²SCAN is typically 20 to 30% too narrow, by our tests."], "caution": "Some of these results are doubtful; see the notes after them.", "values": {"sites": {"Ba1": {"Vzz_1e21_V_per_m2": 18.2, "asymmetry": 0.7, "isotope": "137Ba", "quadrupole_coupling_size_MHz": 104, "highest_NQR_line_MHz": 55.9}, "Ba2": {"Vzz_1e21_V_per_m2": 9.88, "asymmetry": 0.86, "isotope": "137Ba", "quadrupole_coupling_size_MHz": 56.4, "highest_NQR_line_MHz": 31.5}, "Ba3": {"Vzz_1e21_V_per_m2": -17.3, "asymmetry": 0.31, "isotope": "137Ba", "quadrupole_coupling_size_MHz": 98.8, "highest_NQR_line_MHz": 50.2}, "Ba4": {"Vzz_1e21_V_per_m2": 18.0, "asymmetry": 0.43, "isotope": "137Ba", "quadrupole_coupling_size_MHz": 103, "highest_NQR_line_MHz": 52.9}, "Hf": {"Vzz_1e21_V_per_m2": -17.5, "asymmetry": 0.64, "isotope": "177Hf", "quadrupole_coupling_size_MHz": 1430, "highest_NQR_line_MHz": 293}, "N1": {"Vzz_1e21_V_per_m2": 2.6, "asymmetry": 0.9, "Vzz_axis": "at 85° to its shortest bond (to Hf)", "isotope": "14N", "quadrupole_coupling_size_MHz": 1.29, "highest_NQR_line_MHz": 1.25}, "N2": {"Vzz_1e21_V_per_m2": -3.02, "asymmetry": 0.46, "Vzz_axis": "towards a neighbouring Hf", "isotope": "14N", "quadrupole_coupling_size_MHz": 1.49, "highest_NQR_line_MHz": 1.29}, "N3": {"Vzz_1e21_V_per_m2": -3.37, "asymmetry": 0.14, "Vzz_axis": "towards a neighbouring Hf", "isotope": "14N", "quadrupole_coupling_size_MHz": 1.67, "highest_NQR_line_MHz": 1.31}, "N4": {"Vzz_1e21_V_per_m2": -1.98, "asymmetry": 0.68, "Vzz_axis": "at 18° to its shortest bond (to Hf)", "isotope": "14N", "quadrupole_coupling_size_MHz": 0.977, "highest_NQR_line_MHz": 0.899}}}, "structure": {"cell": {"a": 6.832, "b": 6.849, "c": 9.959, "alpha": 71.66, "beta": 78.72, "gamma": 65.77}, "sites": [["Ba", "2i", 0.2135, 0.477, 0.1189], ["Ba", "2i", 0.2383, 0.9197, 0.3395], ["Ba", "2i", 0.2445, 0.2623, 0.5363], ["Ba", "2i", 0.2829, 0.0068, 0.9381], ["Hf", "2i", 0.279, 0.6589, 0.7424], ["N", "2i", 0.0369, 0.8267, 0.872], ["N", "2i", 0.1118, 0.6789, 0.5807], ["N", "2i", 0.4449, 0.3484, 0.8731], ["N", "2i", 0.4853, 0.8304, 0.6845]], "relaxed_in": "r²SCAN", "starting_structure": "a guess, made by putting other elements into a known structure and scaling its cell"}, "ground_state": {"method": "r²SCAN", "program": "dft", "energy_above_hull_meV_per_atom": 17, "magnetic_order": "none"}, "notes_on_the_results": {"notes": ["By Löwdin's projections, N1's p orbital along the axis of Vzz holds 1.35 electrons, and the two across it 1.41 each on average; N2's p orbital along the axis of Vzz holds 1.45 electrons, and the two across it 1.37 each on average; N3's p orbital along the axis of Vzz holds 1.45 electrons, and the two across it 1.37 each on average. These counts move charge from anions to cations, so they compare only between sites with like neighbours, and to about 0.03 electron. In our tests an imbalance of under 0.2 electron followed the gradient poorly.", "Where the asymmetry is near 1, Vzz's sign and axis say little."]}, "run_times": {"this_property": ["r²SCAN single point with electric field gradients (18 atoms, 120 k-points): 16 s on 16 vCPUs (AMD EPYC).", "r²SCAN single point (18 atoms, 120 k-points): 28 s on 16 vCPUs (AMD EPYC).", "Together these used 12 vCPU-minutes."]}}